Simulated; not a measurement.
{"formula": "Cs2U3TaO12", "space_group": "C2/m", "property": "orbital make-up of the electronic states", "method": {"name": "r²SCAN+U (U = 1 eV on uranium), with Löwdin's projections of the states", "program": "dft", "known_error": "We haven't tested it with a U on an f shell, and without a U another choice of orbitals often changes a share by 10 to 60% of itself, and typically moves a centre by 0.1 eV, or by 0.3 for an early metal's d and 0.7 for a metal's p."}, "notes": ["The DFT code projects the states on free atoms' orbitals, made orthogonal by Löwdin's method, and our own script averages over energy, so counts and shares are approximate.", "A shell's centre is the mean energy of the middle 80% of its filled states, over all its element's atoms, and its marks are the means around their 10% and 90% points. Its count includes its share of the bonds, so a formally empty shell has one too.", "What a shell has below the lowest energy that is counted, as in the 2s bands of N, O and F, is left out, so its count can be short.", "Energies are from the valence-band top, and states are counted down to −12 eV, or −17 for Cs 5p. A shell may have gaps between its marks, so its centre is a mean and needn't be a level. Weight in a distant band can pull a mark far out, and the centre too.", "The U lowers the filled states of the shell that it acts on and raises the empty ones, so these figures depend on its size.", "In reality the 5f states of U are much changed by spin–orbit coupling and by correlation, which are left out, so their figures are only a rough guide.", "The shares of the highest filled and the lowest empty state are means over any states that are degenerate with them. Those within 0.3 eV can differ, since a flatter band nearby can outweigh that state.", "Most metals' empty p shells aren't projected on, so their neighbours' counts and shares take in part of that weight.", "The empty d shell of Cs isn't projected on, so the other atoms' shares take in part of that weight.", "The d shell of U is wide enough to take in part of the neighbours' states, so its weight in the filled states can be too high.", "These states are calculated without spin–orbit coupling, which would split Cs 5p and Ta 5d.", "The remaining notes are on the crystal's structure and ground state.", "The ground state's moments on uranium are the spins alone, without the orbital moments that spin–orbit coupling brings. The real moments on uranium, and their order, may be quite different, or they may vanish.", "In our tests on UO₂, CeO₂ and CeF₃, the gap in r²SCAN+U was about 1 to 3 eV too narrow (against the measured gaps in Chen and Kaltsoyannis, J. Phys. Chem. C 126, 11426, 2022; Lukens et al., Chemical Science, 2023; and Itoh et al., Journal of Luminescence, 2009).", "With spin–orbit coupling a gap in r²SCAN+U is usually too narrow, so it needn't be nearer the real one than the gap without.", "r²SCAN+U can choose the wrong magnetic order, or give one to a crystal that really has none.", "With a U, an order of the f orbitals can distort a crystal far more than it really does."], "caution": "The crystal's structure or ground state is in some doubt; see the notes after the results.", "values": {"filled_shells": {"Cs 5p": {"electrons_per_atom": 6.0, "centre_eV": -7.63, "lower_mark_eV": -7.7, "upper_mark_eV": -7.5}, "U 6d": {"electrons_per_atom": 1.6, "centre_eV": -4.06, "lower_mark_eV": -5.3, "upper_mark_eV": -2.6}, "U 5f": {"electrons_per_atom": 2.4, "centre_eV": -2.49, "lower_mark_eV": -3.9, "upper_mark_eV": -0.3}, "Ta 5d": {"electrons_per_atom": 2.2, "centre_eV": -4.46, "lower_mark_eV": -5.6, "upper_mark_eV": -2.9}, "O 2p": {"electrons_per_atom": 4.6, "centre_eV": -2.98, "lower_mark_eV": -4.8, "upper_mark_eV": -1.4}}, "shares_within_0.3_eV_of_the_valence_band_top_percent": {"U 5f": 99}, "shares_within_0.3_eV_of_the_conduction_band_bottom_percent": {"U 5f": 99}, "shares_of_the_highest_filled_state_percent": {"U 5f": 99}, "shares_of_the_lowest_empty_state_percent": {"U 5f": 99}}, "structure": {"cell": {"a": 13.197, "b": 7.923, "c": 7.645, "beta": 123.48}, "sites": [["Cs", "4i", 0.3711, 0, 0.1286], ["U", "2a", 0, 0, 0], ["U", "4f", 0.25, 0.25, 0.5], ["Ta", "2c", 0, 0, 0.5], ["O", "4i", 0.0615, 0, 0.8019], ["O", "4i", 0.3177, 0, 0.5566], ["O", "8j", 0.1195, 0.1788, 0.5563], ["O", "8j", 0.1326, 0.1971, 0.1878]], "relaxed_in": "r²SCAN+U (U = 1 eV on uranium)", "starting_structure": "a calculated one from the Alexandria database"}, "ground_state": {"method": "r²SCAN+U", "program": "dft", "energy_above_hull_meV_per_atom": 5, "magnetic_order": "antiferromagnetic", "kind_of_order_is_decided_in_this_method": false}, "notes_on_the_results": {"notes": ["The highest energy at which Cs 5p holds most of the states is −7.51 eV, and the next band begins 1.70 eV above that.", "The remaining notes are on the crystal's structure and ground state.", "The crystal's relaxation began in space group R-3m with 18 atoms in the primitive cell, and didn't keep that symmetry.", "The magnetic order is undecided, since the lowest states are too close to rank with confidence. The spins lie 7.6 Å or more apart and hardly couple, so they would be paramagnetic at all but the lowest temperatures.", "The electrons with a U may settle in several states, and this is the lowest that a search found in this cell.", "The ground state's band edges weren't searched for again with spin–orbit coupling, so its gap with that may be too wide."]}, "run_times": {"this_property": ["r²SCAN+U single point with density of states (36 atoms, 4×4×4 k-mesh, 9×9×9 k-mesh for the density of states, spin-polarised): 10 min on 16 vCPUs (Intel Xeon)."]}}